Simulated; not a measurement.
{"formula": "TmMn2", "space_group": "P6_3/mmc", "property": "Bader charges", "method": {"name": "r²SCAN, with Bader's analysis of the density", "program": "our DFT code", "known_error": "In our tests on ten compounds of lanthanides with 4f in the core, our DFT code's charge on the lanthanide was 0.03 to 0.08 e higher than VASP's, and no other element's differed by more."}, "notes": ["Sites are numbered by element in the order of the structure's list, and are given only where an element's atoms differ by 0.05 e or more.", "A range is over the atoms of one site, which the magnetic order or its distortion makes unlike.", "A Bader charge is not an oxidation state: in a salt it's usually smaller, and in an alloy it also counts how the atoms share the space.", "Our own script averages the atoms' charges, and gives any maximum of the density on a bond between two like atoms of a non-metal or metalloid to those atoms.", "Electrons between the atoms, as in an electride, count as an atom's unless the density has a maximum there.", "The remaining notes are on the crystal's structure and ground state.", "A real form can lie above another if it is made at high pressure or temperature. DFT can also misrank two forms, as r²SCAN puts rutile above anatase, and hcp Co above bcc.", "Tm is calculated as trivalent, with its 4f electrons held in the core, so their moment and levels are left out. Its PAW file is pslibrary's, regenerated with an added f projector that was set by agreement with VASP.", "r²SCAN can give a metal moments that are too large, or that the real one lacks, and can choose the wrong order.", "r²SCAN's large moments on Mn made several metals' volumes over 5% too large in our tests."], "caution": "The crystal's structure or ground state is in some doubt; see the notes after the results.", "values": {"mean_charges_e": {"Tm": 1.29, "Mn": -0.64}, "charges_of_unlike_sites_e": {"Mn1": -0.66, "Mn2": {"from": -0.68, "to": -0.62}}, "mean_basin_volumes_Å3": {"Tm": 17.4, "Mn": 20.1}}, "structure": {"cell": {"a": 5.459, "c": 8.935}, "sites": [["Tm", "4f", "1/3", "2/3", 0.0622], ["Mn", "2a", 0, 0, 0], ["Mn", "6h", 0.832, 0.664, 0.25]], "relaxed_in": "r²SCAN", "starting_structure": "a measured one from the Crystallography Open Database"}, "ground_state": {"method": "r²SCAN", "program": "our DFT code", "energy_above_hull_meV_per_atom": 10, "magnetic_order_without_4f_moments": "antiferromagnetic"}, "notes_on_the_results": {"notes": ["The remaining notes are on the crystal's structure and ground state.", "Its volume ends 13% larger than in the measured structure from which it began, which is beyond the usual error.", "The crystal lies 10 meV per atom above another structure of this formula, one built by analogy with a form of TmFe₂, in space group Fd-3m.", "A non-collinear magnetic order, of which none was calculated, is likely to be lower.", "In its magnetic order, a distortion strains the crystal by up to 0.5% and shifts atoms by up to 0.10 Å, which is averaged out in the structure that is given."]}, "run_times": {"this_property": ["Our DFT code, r²SCAN single point with Bader charges (24 atoms, 300 k-points, spin-polarised): 2.5 min on 16 vCPUs (AMD EPYC)."]}}